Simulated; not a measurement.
{"formula": "NH4Li2Be2F7", "space_group": "Pnma", "property": "spin–orbit splittings at the band edges", "method": {"name": "r²SCAN with spin–orbit coupling", "program": "dft", "known_error": "In our tests on 11 semiconductors with no atom heavier than tellurium, r²SCAN's split-off energies were typically 5% under the measured ones (in Carrier and Wei, arXiv:cond-mat/0403409), while its gaps are usually too narrow, and its spin splittings have had only one test against measurement (Sakano et al., arXiv:1205.3005)."}, "notes": ["The bands, and so the gap, were made self-consistent with spin–orbit coupling, with no atom moved.", "The crystal has an inversion, which with time reversal keeps every level twofold, so no band's spins are split.", "Coordinates of k are in the reciprocal axes of the conventional cell.", "The remaining notes are on the crystal's structure and ground state.", "The gap in r²SCAN is typically 20 to 30% too narrow, by our tests."], "values": {"r²SCAN_gap_without_the_coupling_eV": 8.15, "r²SCAN_gap_with_the_coupling_eV": 8.15, "valence_top_at": "near k = (0, 0, 0.33)", "conduction_bottom_at": "Γ", "valence_spin_splitting_meV": 0, "valence_spin_splitting_coefficient_α_eV_Å": 0, "conduction_spin_splitting_meV": 0, "conduction_spin_splitting_coefficient_α_eV_Å": 0}, "structure": {"cell": {"a": 10.065, "b": 11.957, "c": 4.85}, "sites": [["Li", "8d", 0.1561, -0.0004, 0.1857], ["Be", "8d", 0.093, 0.1328, 0.6829], ["N", "4c", 0.3522, 0.25, 0.2377], ["H", "4c", 0.2506, 0.25, 0.2533], ["H", "4c", 0.3939, 0.25, 0.4303], ["H", "8d", 0.1165, 0.6814, 0.6302], ["F", "4c", 0.1487, 0.25, 0.7839], ["F", "8d", 0.0544, 0.6247, 0.2395], ["F", "8d", 0.1092, 0.1263, 0.3692], ["F", "8d", 0.1754, 0.0382, 0.8194]], "relaxed_in": "r²SCAN", "starting_structure": "a measured one from the Crystallography Open Database"}, "ground_state": {"method": "r²SCAN", "program": "dft", "energy_above_hull_meV_per_atom": 0, "magnetic_order": "none"}, "notes_on_the_results": {"notes": ["Without the coupling, neither edge is a threefold level that lies clear of the other bands, so no split-off energy is given."]}, "run_times": {"this_property": ["r²SCAN+SOC single point with band energies (64 atoms, 16 k-points, with a search for the band edges over many further k-points): 35 s on 16 vCPUs (AMD EPYC)."]}}